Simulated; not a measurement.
{"formula": "BaRh2Al9", "space_group": "P6/mmm", "property": "electric field gradients and quadrupole couplings", "method": {"name": "r²SCAN", "program": "dft", "known_error": "In our tests on 74 crystals, 83 quadrupole couplings of various elements lay typically 10% from the measured ones, and within 25% four times in five, though small ones can be far off."}, "notes": ["The gradients are for atoms at rest. Vzz is the tensor's principal value of largest size. A coupling is the size of eQVzz/h, for the isotope's tabulated quadrupole moment Q (Stone, IAEA, INDC(NDS)-0833, 2021). A site's number counts its element's sites in the structure's order."], "caution": "Some of these results are doubtful; see the notes after them.", "structure": {"cell": {"a": 8.084, "c": 4.057}, "sites": [["Ba", "1a", 0, 0, 0], ["Rh", "2c", "1/3", "2/3", 0], ["Al", "3f", 0.5, 0, 0], ["Al", "6m", 0.2134, 0.4268, 0.5]], "relaxed_in": "r²SCAN", "starting_structure": "a calculated one from the Open Quantum Materials Database"}, "values": {"sites": {"Ba": {"Vzz_1e21_V_per_m2": -1.47, "asymmetry": 0.0, "isotope": "137Ba", "quadrupole_coupling_size_MHz": 8.39, "highest_NQR_line_MHz": 4.19}, "Rh": {"Vzz_1e21_V_per_m2": -3.88, "asymmetry": 0.0}, "Al1": {"Vzz_1e21_V_per_m2": -6.41, "asymmetry": 0.33, "Vzz_axis": "at right angles to c (towards a neighbouring Rh)", "isotope": "27Al", "quadrupole_coupling_size_MHz": 22.7, "highest_NQR_line_MHz": 6.68}, "Al2": {"Vzz_1e21_V_per_m2": 0.88, "asymmetry": 0.63, "Vzz_axis": "at right angles to c", "isotope": "27Al", "quadrupole_coupling_size_MHz": 3.13, "highest_NQR_line_MHz": 0.882}}}, "ground_state": {"method": "r²SCAN", "program": "dft", "energy_above_hull_meV_per_atom": 0, "magnetic_order": "none"}, "notes_on_the_results": {"notes": ["By Löwdin's projections, Al1's p orbital along the axis of Vzz holds 0.84 electrons, and the two across it 0.60 each on average; Al2's p orbital along the axis of Vzz holds 0.70 electrons, and the two across it 0.74 each on average. These counts move charge from anions to cations, so they compare only between sites with like neighbours, and to about 0.03 electron. In our tests such counts followed large changes of a gradient, but not always those of about 10%.", "At Ba and Rh, a coarser mesh of k-points may change the gradient by up to a quarter, or by 0.04 × 10²¹ V/m² where it is small."]}, "run_times": {"this_property": ["r²SCAN single point with electric field gradients (12 atoms, 1,024 k-points): 11 s on 16 vCPUs (AMD EPYC).", "r²SCAN single point with electric field gradients (12 atoms, 432 k-points): 12 s on 4 vCPUs (AMD EPYC).", "r²SCAN single point (12 atoms, 432 k-points): 17 s on 4 vCPUs (AMD EPYC).", "Together these used 4.9 vCPU-minutes."]}}